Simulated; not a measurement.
{"formula": "LiNiPO4", "space_group": "Cmcm", "property": "altermagnetism and spin splitting", "method": {"name": "r²SCAN+U (U = 2.4 eV on Ni)", "program": "dft", "known_error": "Its classing of a given order agreed with a second analysis for all 137 antiferromagnets in our tests, so it is as sure as the calculated order and structure."}, "notes": ["These values belong to the calculated collinear order, which may well not be the real one, and another order would have others.", "The remaining notes are on the crystal's structure and ground state.", "The measured crystal that matches it was made under high pressure, and may be only metastable at normal pressure.", "In our tests on oxides of divalent Mn or Ni, the gap in r²SCAN with a U was mostly too narrow, by up to 1.8 eV.", "r²SCAN+U can choose the wrong magnetic order, or give one to a crystal that really has none."], "values": {"is_altermagnet": false, "largest_spin_moment_within_a_sphere_μB": 1.73, "best_other_order_less_best_altermagnet_meV_per_magnetic_atom": -3.1}, "measured": ["Measured on LiNiPO4 (Pnma): ordered moment 2.2 μB (for Ni, give or take 0.2, at 5 K, by neutron diffraction, on a single crystal).", "Measured on LiNiPO4 (olivine, Pnma): ordered moment 2.2 μB (for Ni)."], "structure": {"cell": {"a": 5.376, "b": 8.143, "c": 6.11}, "sites": [["Li", "4c", 0, 0.3295, 0.25], ["Ni", "4a", 0, 0, 0], ["P", "4c", 0, 0.6491, 0.25], ["O", "8f", 0, 0.2462, 0.5443], ["O", "8g", 0.2308, 0.531, 0.25]], "relaxed_in": "r²SCAN+U (U = 2.4 eV on Ni)", "starting_structure": "a measured one from the Crystallography Open Database"}, "ground_state": {"method": "r²SCAN+U", "program": "dft", "energy_above_hull_meV_per_atom": 0, "magnetic_order": "antiferromagnetic"}, "notes_on_the_results": {"notes": ["In the calculated order, spins are parallel out to 3.06 Å, and opposed in all of the Ni–Ni pairs at 4.88 Å and in none at 5.38 Å. The real crystal's pattern can be another.", "It isn't an altermagnet, since a translation takes one spin's atoms to the other's, which makes the two spins' bands the same at every k-point. Of the orders that were searched, the best altermagnet lies 3.1 meV per Ni higher. That compares the best order of each sort on the structure and k-points of the search's rougher runs, and so leaves out what each gains by relaxing."]}}